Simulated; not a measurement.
{"series": "The ions of ZnMe₂₋ₙ(iPr)ₙ, in the gas", "what_changes": "the number of Me ligands that iPr replaces, n", "about": "These values are gathered from the members' own records, and the series may have further members that aren't given here. A pair of members is compared in the methods that have both. The methods disagree on it if two put it in opposite orders, each by more than any stated margin, and it's otherwise too close to tell if one is within that margin. Signs are counted likewise. A percentage is null where the mean size is within the margin. Agreement between methods doesn't show that they're right.", "quantities": [{"quantity": "the vertical ionisation energy, in eV", "methods_and_checks": ["Single points in PySCF, in a triple-zeta basis with diffuse functions (quadruple zeta for CCSD(T)), on ωB97X-D3(BJ) structures, with a shared spin–orbit shift and, unless the value is vertical, zero-point energy. A member may never have been made. The check that follows covers only the members that are marked as within it. On 58 measured vertical ionisation energies of main-group molecules (all closed-shell, and mostly halides, hydrides and organics), ωB97M-V is off by a mean of 0.14 eV (1.3%), which passes the limit of 3% that was set beforehand, as do its trends."], "members": [{"member": "ZnMe2", "note": "It's within the check.", "ωB97M-V": 9.5, "PBE0-D3(BJ)": 9.26, "r²SCAN-D4": 9.19, "B2GP-PLYP-D3(BJ)": 9.39, "CCSD(T)": 9.48}, {"member": "ZnMe(iPr)", "note": "It's within the check.", "ωB97M-V": 8.65, "PBE0-D3(BJ)": 8.41, "r²SCAN-D4": 8.31, "B2GP-PLYP-D3(BJ)": 8.58, "CCSD(T)": 8.69}, {"member": "Zn(iPr)2", "note": "It's within the check.", "ωB97M-V": 8.18, "PBE0-D3(BJ)": 7.88, "r²SCAN-D4": 7.74, "B2GP-PLYP-D3(BJ)": 8.07, "CCSD(T)": 8.2}], "agreement": {"margin": 0.05, "all methods": {"on_each_member's_sign": {"agree": 3, "disagree": 0}, "on_each_pair's_order": {"agree": 3, "disagree": 0}}, "PBE0-D3(BJ) against ωB97M-V": {"on_each_member's_sign": {"agree": 3, "disagree": 0}, "on_each_pair's_order": {"agree": 3, "disagree": 0}, "mean_difference": -0.26, "mean_absolute_difference_as_percent_of_the_mean_size": 3.0, "mean_absolute_difference_in_changes_between_members_as_percent_of_their_mean_size": 4.5}, "r²SCAN-D4 against ωB97M-V": {"on_each_member's_sign": {"agree": 3, "disagree": 0}, "on_each_pair's_order": {"agree": 3, "disagree": 0}, "mean_difference": -0.363, "mean_absolute_difference_as_percent_of_the_mean_size": 4.1, "mean_absolute_difference_in_changes_between_members_as_percent_of_their_mean_size": 9.8}, "B2GP-PLYP-D3(BJ) against ωB97M-V": {"on_each_member's_sign": {"agree": 3, "disagree": 0}, "on_each_pair's_order": {"agree": 3, "disagree": 0}, "mean_difference": -0.0967, "mean_absolute_difference_as_percent_of_the_mean_size": 1.1, "mean_absolute_difference_in_changes_between_members_as_percent_of_their_mean_size": 3.0}, "CCSD(T) against ωB97M-V": {"on_each_member's_sign": {"agree": 3, "disagree": 0}, "on_each_pair's_order": {"agree": 3, "disagree": 0}, "mean_difference": 0.0133, "mean_absolute_difference_as_percent_of_the_mean_size": 0.3, "mean_absolute_difference_in_changes_between_members_as_percent_of_their_mean_size": 4.5}}}, {"quantity": "the adiabatic ionisation energy, in eV", "methods_and_checks": ["Single points in PySCF, in a triple-zeta basis with diffuse functions (quadruple zeta for CCSD(T)), on ωB97X-D3(BJ) structures, with a shared spin–orbit shift and, unless the value is vertical, zero-point energy. A member may never have been made. Each ion has the lowest form that any start reached. Other isomers weren't searched for, and may lie lower. The check that follows covers only the members that are marked as within it. On 34 measured adiabatic ionisation energies of main-group molecules (mostly small hydrides, halides and alkyls, and none of Ga, In, Sn or Zn), ωB97M-V is off by a mean of 0.16 eV (1.6%), which passes the limit of 3% that was set beforehand, as do its trends."], "members": [{"member": "ZnMe2", "ωB97M-V": 9.04, "PBE0-D3(BJ)": 8.81, "r²SCAN-D4": 8.74, "B2GP-PLYP-D3(BJ)": 8.92, "CCSD(T)": 9.0}, {"member": "ZnMe(iPr)", "ωB97M-V": 8.04, "PBE0-D3(BJ)": 7.85, "r²SCAN-D4": 7.78, "B2GP-PLYP-D3(BJ)": 8.0, "CCSD(T)": 8.13}, {"member": "Zn(iPr)2", "ωB97M-V": 7.67, "PBE0-D3(BJ)": 7.37, "r²SCAN-D4": 7.26, "B2GP-PLYP-D3(BJ)": 7.57, "CCSD(T)": 7.72}], "agreement": {"margin": 0.05, "all methods": {"on_each_member's_sign": {"agree": 3, "disagree": 0}, "on_each_pair's_order": {"agree": 3, "disagree": 0}}, "PBE0-D3(BJ) against ωB97M-V": {"on_each_member's_sign": {"agree": 3, "disagree": 0}, "on_each_pair's_order": {"agree": 3, "disagree": 0}, "mean_difference": -0.24, "mean_absolute_difference_as_percent_of_the_mean_size": 2.9, "mean_absolute_difference_in_changes_between_members_as_percent_of_their_mean_size": 8.0}, "r²SCAN-D4 against ωB97M-V": {"on_each_member's_sign": {"agree": 3, "disagree": 0}, "on_each_pair's_order": {"agree": 3, "disagree": 0}, "mean_difference": -0.323, "mean_absolute_difference_as_percent_of_the_mean_size": 3.9, "mean_absolute_difference_in_changes_between_members_as_percent_of_their_mean_size": 10.9}, "B2GP-PLYP-D3(BJ) against ωB97M-V": {"on_each_member's_sign": {"agree": 3, "disagree": 0}, "on_each_pair's_order": {"agree": 3, "disagree": 0}, "mean_difference": -0.0867, "mean_absolute_difference_as_percent_of_the_mean_size": 1.1, "mean_absolute_difference_in_changes_between_members_as_percent_of_their_mean_size": 5.8}, "CCSD(T) against ωB97M-V": {"on_each_member's_sign": {"agree": 3, "disagree": 0}, "on_each_pair's_order": {"agree": 3, "disagree": 0}, "mean_difference": 0.0333, "mean_absolute_difference_as_percent_of_the_mean_size": 0.7, "mean_absolute_difference_in_changes_between_members_as_percent_of_their_mean_size": 9.5}}}, {"quantity": "the peak of the total cross section for ionisation by electrons, in Å²", "methods_and_checks": ["The binary-encounter-Bethe (BEB) model, on PySCF's Hartree–Fock orbitals with its threshold moved to DFT's ionisation energy, or on G₀W₀'s levels from ωB97X-D3(BJ). Both have core potentials beyond Ne. On 13 measured peak cross sections of main-group molecules (etchants, CO2 and halides of Si, Ga, Ge and Sn), BEB on Hartree–Fock's levels is off by a mean of 1.54 Å² (20.6%), and it misses the limits that were set beforehand (20% in values, 50% in their differences, and 85% of those with the right sign). On those 13, BEB on G₀W₀'s levels is off by 22.7%, and misses the limits too. On 7 more (alcohols, oxides of nitrogen and C2H2), which are too few to judge, the two are off by 12.5% and 20.6%, or 16.1% and 19.5% with a rough value for SiMe4."], "members": [{"member": "ZnMe2", "BEB on Hartree–Fock's levels": 9.07, "BEB on G₀W₀'s levels": 9.72}, {"member": "ZnMe(iPr)", "BEB on Hartree–Fock's levels": 14.2, "BEB on G₀W₀'s levels": 15.5}, {"member": "Zn(iPr)2", "BEB on Hartree–Fock's levels": 19.4, "BEB on G₀W₀'s levels": 21.3}], "agreement": {"BEB on G₀W₀'s levels against BEB on Hartree–Fock's levels": {"on_each_member's_sign": {"agree": 3, "disagree": 0}, "on_each_pair's_order": {"agree": 3, "disagree": 0}, "mean_difference": 1.28, "mean_absolute_difference_as_percent_of_the_mean_size": 9.0, "mean_absolute_difference_in_changes_between_members_as_percent_of_their_mean_size": 12.1}}}, {"quantity": "the mean static electronic polarisability, in Å³", "methods_and_checks": ["ωB97M-V without its VV10 term, in PySCF, with all electrons in x2c-TZVPPall and diffuse functions. The polarisability is the electronic part alone, from the dipole in small static fields. The check that follows covers only the members that are marked as within it. On 16 measured polarisabilities (of hydrides, halides, three metallocenes and OsO4), ωB97M-V is off by a mean of 0.31 Å³ (3.6%), which passes the limit of 6% that was set beforehand, as do its trends."], "members": [{"member": "ZnMe2", "ωB97M-V": 7.84}, {"member": "ZnMe(iPr)", "ωB97M-V": 11.7}, {"member": "Zn(iPr)2", "ωB97M-V": 15.5}]}]}